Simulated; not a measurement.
{"material": "amorphous Ge₂₁Te₄₆S₂₅Se₈", "family": "selector and phase-change alloys", "design": {"base": "Te", "second": "Se", "second_percent": 8, "third": "Ge", "third_percent": 21, "fourth": "S", "fourth_percent": 25}, "nominal_atomic_percent": {"Ge": 21.0, "S": 25.0, "Se": 8.0, "Te": 46.0}, "method": "One cell of this glass, which learned potentials quenched from the melt and DFT then relaxed. One cell's values scatter about the glass's. The melts were cooled under a load, which was chosen to bring six trial glasses near their measured densities. So fast a quench leaves more disorder than a real glass has, and the composition may really crystallise or unmix. VASP then calculated the cells in r²SCAN+rVV10 at one k-point, without spin. A cell counts as relaxed if no force is over 0.15 eV/Å. A learned potential proposes how the ions follow a strain or a field, and directions in which it slides are pinned. That can leave one cell's modulus a fifth too high. The moduli are Voigt's averages, an upper bound. Neighbours are counted within 0.4 Å of the sum of their covalent radii but not across four-membered rings, and their means are over the atoms. The mean bond length averages each kind of bond's median. The formation energy is from the elements' crystals and molecules, whose runs had their own cutoff and k-meshes, with no correction. The electrons' responses are plain r²SCAN's. The spectrum is of independent electrons on a finer mesh, with the empty bands raised by HSE06's shift. Tauc's line is fitted where α is 100,000 to 400,000 per cm. The index is at 1550 nm, from that spectrum alone. The index leaves out the defects' absorption, below the Tauc gap or under 0.25 eV in r²SCAN. A nearly gapless cell's index can be a fifth from the others'.", "check_against_measurements": {"summary": "Against measurements on chalcogenide films and glasses, this method's mean error, and its root-mean-square error in a change, were: density 3% low and 4% (32 cases, and 1 with no value); Young's modulus 14% low and 20% (32 cases); index 7% high and 11% (18 cases); dielectric constant κ 4% high and 24% (8 cases, and 2 with no value); Tauc gap 22% low and 29% (27 cases). Over amorphous materials of all sorts, they were 1% high and 2% for 50 bond lengths, and 1% high and 13% for 53 coordination numbers. Between like materials the Tauc gap did no better than predicting no change. There were too few cases to judge dielectric constant κ. No formation energy or thermal conductivity was compared.", "properties": {"density": {"bar": "met", "least_change_taken_as_resolved": "10%"}, "Young's modulus": {"bar": "missed, with an error in a change of 20%, against a bar of 13% and 44% for predicting no change", "least_change_taken_as_resolved": "22%"}, "refractive index": {"bar": "missed, with an error in a change of 11%, against a bar of 3.5% and 22% for predicting no change", "least_change_taken_as_resolved": "13%"}, "mean bond length": {"bar": "missed, with an error in a change of 2.7% among films, against a bar of 2% and 22% for predicting no change", "least_change_taken_as_resolved": "4%"}, "mean coordination number": {"bar": "missed, with an error in a change of 13% (15% among films), against a bar of 10% and 69% for predicting no change", "least_change_taken_as_resolved": "17%"}}, "failed": {"Tauc gap, between like materials": "an error in a change of 29%, against a bar of 9% and 24% for predicting no change"}}, "atoms_in_the_cell": {"Ge": 21, "S": 25, "Se": 8, "Te": 46}, "density_g_per_cm3": 4.402, "youngs_modulus_gpa": 16.361, "mean_coordination": 2.42, "mean_bond_length_angstrom": 2.475, "formation_energy_ev_per_atom": -0.098, "refractive_index": 2.94, "tauc_gap_ev": 0.99, "bulk_modulus_gpa": 12.229, "shear_modulus_gpa": 6.406, "hse06_gap_between_levels_at_gamma_ev": 1.425, "failures": ["It gave no response to a field. The electrons didn't reach self-consistency."], "structure_from_the_learned_potential": {"cubic_cell_side_angstrom": 14.809, "positions_angstrom": {"Ge": [[4.682, 8.846, 3.054], [4.33, 5.297, 8.737], [6.835, 4.911, 11.018], [9.401, 3.404, 12.65], [2.729, 8.748, 14.556], [5.572, 14.775, 9.704], [12.613, 4.181, 11.131], [6.458, 8.091, 9.197], [6.657, 2.968, 8.003], [2.033, 6.661, 12.629], [10.553, 11.028, 14.537], [7.888, 14.611, 7.107], [9.447, 8.696, 7.752], [7.56, 9.819, 1.203], [12.935, 8.525, 7.524], [9.568, 0.016, 13.553], [0.974, 4.7, 9.694], [12.487, 1.631, 13.448], [0.718, 3.568, 12.841], [7.438, 13.257, 0.577], [4.532, 11.411, 0.768]], "S": [[3.283, 7.772, 1.672], [5.958, 10.069, 14.487], [8.038, 11.805, 2.178], [8.537, 0.391, 0.72], [1.388, 6.736, 10.51], [3.879, 7.897, 12.841], [4.926, 1.655, 8.416], [9.001, 1.314, 11.826], [13.819, 5.023, 12.804], [12.582, 1.968, 11.231], [11.142, 7.296, 8.17], [11.729, 14.351, 13.672], [7.386, 4.262, 13.096], [7.684, 14.185, 9.301], [4.686, 4.41, 10.748], [8.061, 3.72, 9.555], [1.351, 2.843, 10.826], [5.648, 4.704, 7.027], [4.313, 7.521, 8.873], [2.365, 4.55, 7.954], [2.591, 10.982, 14.559], [8.073, 1.999, 6.606], [2.495, 4.693, 13.567], [6.906, 8.403, 2.78], [7.67, 7.381, 7.468]], "Se": [[0.591, 7.894, 14.055], [13.503, 4.737, 8.998], [5.112, 13.633, 0.353], [9.381, 8.933, 0.017], [4.288, 11.176, 3.096], [7.347, 7.204, 11.209], [10.453, 5.089, 11.261], [12.056, 10.302, 12.827]], "Te": [[11.464, 11.839, 2.08], [10.461, 6.228, 5.254], [12.263, 10.476, 5.868], [12.51, 12.073, 9.322], [5.779, 5.249, 1.886], [10.15, 13.531, 6.587], [0.571, 13.458, 1.44], [14.063, 11.04, 1.885], [1.792, 10.052, 7.927], [9.936, 5.815, 2.608], [0.134, 1.528, 14.311], [13.895, 9.589, 9.712], [13.851, 0.585, 7.841], [10.69, 1.886, 4.134], [14.532, 6.76, 6.438], [11.55, 3.692, 5.994], [5.519, 0.632, 12.204], [12.766, 1.77, 2.323], [2.132, 1.131, 6.865], [8.057, 3.831, 2.769], [10.816, 3.149, 14.779], [2.143, 13.563, 5.445], [3.376, 12.005, 11.505], [4.621, 2.825, 1.425], [0.25, 12.366, 7.134], [14.767, 0.189, 3.616], [6.144, 13.352, 5.681], [4.222, 1.946, 4.0], [9.353, 10.33, 9.776], [4.133, 7.808, 5.327], [8.562, 12.417, 13.083], [11.205, 0.214, 8.655], [14.234, 13.486, 10.93], [1.186, 4.615, 1.971], [6.654, 10.676, 9.338], [9.702, 9.599, 5.322], [6.534, 0.206, 3.588], [3.781, 13.017, 8.964], [13.335, 5.049, 2.343], [4.194, 10.314, 6.516], [13.169, 7.895, 2.589], [0.501, 8.191, 4.273], [0.004, 2.682, 5.864], [14.29, 11.505, 12.904], [2.125, 4.325, 4.511], [2.912, 14.539, 12.463]]}}, "structure_relaxed_by_dft": {"cubic_cell_side_angstrom": 14.934, "positions_angstrom": {"Ge": [[4.849, 8.917, 3.007], [4.318, 5.326, 8.859], [6.845, 4.844, 11.143], [9.472, 3.341, 12.769], [2.817, 8.891, 14.705], [5.457, 0.026, 9.804], [12.706, 4.198, 11.254], [6.513, 8.072, 9.379], [6.586, 2.948, 8.094], [2.065, 6.776, 12.773], [10.691, 11.181, 14.546], [7.832, 14.725, 7.201], [9.521, 8.72, 8.02], [7.667, 9.992, 1.123], [13.014, 8.602, 7.603], [9.65, 14.817, 13.742], [0.979, 4.783, 9.831], [12.578, 1.7, 13.613], [0.678, 3.683, 12.997], [7.296, 13.82, 1.594], [4.649, 11.574, 0.789]], "S": [[3.294, 7.919, 1.724], [6.008, 10.208, 14.593], [8.189, 11.861, 2.302], [8.733, 0.452, 0.805], [1.389, 6.826, 10.655], [3.946, 7.974, 12.994], [4.82, 1.65, 8.407], [9.12, 1.229, 12.006], [13.889, 5.126, 12.923], [12.737, 1.98, 11.376], [11.293, 7.385, 8.404], [11.87, 14.54, 13.922], [7.44, 4.194, 13.214], [7.593, 14.399, 9.403], [4.677, 4.377, 10.85], [8.024, 3.627, 9.66], [1.354, 2.939, 10.988], [5.645, 4.741, 7.146], [4.359, 7.557, 8.967], [2.336, 4.626, 8.06], [2.693, 11.131, 14.713], [7.996, 1.992, 6.664], [2.477, 4.802, 13.724], [7.037, 8.446, 2.62], [7.8, 7.312, 7.717]], "Se": [[0.652, 8.082, 14.171], [13.626, 4.769, 9.124], [5.256, 13.793, 0.34], [9.504, 9.094, 14.889], [4.469, 11.256, 3.127], [7.332, 7.135, 11.406], [10.5, 5.021, 11.343], [12.351, 10.339, 13.041]], "Te": [[11.489, 11.952, 2.012], [10.404, 6.131, 5.364], [12.23, 10.517, 5.971], [12.846, 12.254, 9.176], [5.778, 5.348, 1.603], [10.069, 13.573, 6.798], [0.478, 13.68, 1.404], [14.136, 11.298, 1.938], [2.053, 10.294, 7.63], [10.07, 5.946, 2.678], [0.131, 1.638, 14.48], [14.226, 9.808, 9.573], [13.825, 0.311, 7.758], [10.64, 1.786, 4.159], [14.542, 6.783, 6.522], [11.465, 3.563, 6.062], [5.404, 0.692, 12.3], [12.723, 1.724, 2.378], [1.949, 1.116, 6.928], [8.133, 4.013, 2.325], [10.892, 3.259, 14.924], [2.329, 13.906, 5.206], [3.515, 12.062, 11.59], [4.767, 2.825, 1.363], [0.786, 11.604, 5.555], [14.863, 0.334, 3.634], [6.169, 13.459, 5.671], [3.927, 2.278, 3.964], [9.427, 10.288, 10.081], [4.39, 7.807, 5.276], [8.815, 12.458, 13.173], [11.246, 0.246, 8.728], [14.304, 13.629, 11.09], [1.209, 4.834, 1.991], [6.767, 10.668, 9.514], [9.667, 9.624, 5.581], [6.773, 0.365, 3.709], [3.766, 13.107, 9.043], [13.471, 4.995, 2.502], [4.643, 10.234, 6.57], [13.214, 7.828, 2.633], [0.381, 8.21, 4.343], [14.585, 2.536, 6.079], [14.558, 11.62, 12.939], [2.484, 4.615, 4.411], [2.863, 14.535, 12.574]]}}, "run_times": ["melt and quench on a learned NEP in LAMMPS, and an anneal on PET-MAD-S 1.6, 6 runs (100 atoms): 964 to 1,118 s each on 4 vCPUs (AMD EPYC).", "r²SCAN+rVV10 relaxation in VASP, 6 runs (100 atoms): 718 to 2,105 s each on 16 vCPUs (AMD EPYC, Intel Xeon).", "r²SCAN response to a field in VASP, with no result, 2 runs: 8,545 to 8,739 s each on 16 vCPUs (AMD EPYC).", "r²SCAN+rVV10 elastic constants in VASP, 6 runs (100 atoms): 1,000 to 1,912 s each on 16 vCPUs (AMD EPYC, Intel Xeon).", "HSE06 levels in VASP, 4 runs (100 atoms): 241 to 284 s each on 16 vCPUs (AMD EPYC).", "r²SCAN optical spectrum in VASP, 4 runs (100 atoms): 415 to 858 s each on 16 vCPUs (AMD EPYC, Intel Xeon).", "r²SCAN response to a field in VASP, 2 runs (100 atoms): 1,462 to 1,803 s each on 16 vCPUs (Intel Xeon).", "r²SCAN+rVV10 force constants in VASP, 2 runs (100 atoms): 677 to 791 s each on 16 vCPUs (AMD EPYC)."]}